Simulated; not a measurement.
{"material": "NbAl₃ on In₂AsP(001)", "family": "metallic compounds on III–V and II–VI semiconductors", "design": {"semiconductor": "In2AsP", "face": "(001)", "contact": "NbAl3"}, "name": "NbAl₃ on In₂AsP(001)", "semiconductor": "In2AsP", "semiconductor_face": "(001)", "contact": "NbAl3", "contact_structure": "D0₂₂", "contact_space_group": "I4/mmm", "spin": "none, so any magnetic order is left out", "terminating_element": null, "segregated_element": null, "method": "Periodic cells of alternating semiconductor and contact, each with two interfaces and its own orientation of the contact, which takes the strain. The learned potential PET-MAD chose each cell's endings and arrangement. Our DFT code then relaxed all but the semiconductor's middle in r²SCAN (PAW, 480 eV). A barrier joins r²SCAN's Fermi level to the bulk's HSE06 band edges through the electrostatic potential in that middle, with spin–orbit coupling in the valence edge. It and the interface energy are means of the cell's two interfaces. The interface energy is against the bulk semiconductor and the strained contact, whose strain energy is the learned potential's, at the chemical potentials given, which are in the middle of any range that is left free, and against the pure element for any added atoms. That with no reservoir has each cell at the potentials that favour it least, of those that the two crystals allow with the difference between the two mixed elements held as given. A relaxation has settled once its forces are under 0.12 eV/Å and the next step promises under 0.03 eV, or once they are under 0.35 eV/Å and two steps have gained under 0.03 eV.", "check_against_measurements": {"summary": "This method failed its comparison with measurements on such contacts. Against 47 published barriers of cleanly laid contacts on III–V crystals, nearly all pure metals and two on an antimony-covered face, it was 0.30 eV off (root mean square), and 0.19 eV too low on average. The difference between two contacts on one crystal was 0.22 eV off, which is worse than the 0.17 eV of predicting none, though the difference between two semiconductors under one metal did beat that. These compounds, the ordered alloys and interface energies are unchecked. So these values are this method's, and aren't known to be a real contact's.", "properties": {}}, "notes": ["with one cell, the barrier is that of the arrangement found, and another search could give a different one", "arsenic's chemical potential is against its layers as r²SCAN relaxed them, which lie much further apart than in grey arsenic", "every interface is clean and at 0 K; the search lets the outer 3 to 4 Å of each crystal mix, which for a reactive metal can take up most or all of the contact, as that may be only 11 Å thick", "the search is short and can miss the lowest arrangement, and the barriers have no image lowering or band bending", "the k-mesh is shifted to leave out the zone's centre, so states at a band's very edge aren't sampled; a negative barrier means that the Fermi level lies in the band, and its size is rough", "VASP supplied the band edges' small steps from the k-mesh to the true extrema, and the spin–orbit shift", "the two mixed elements' chemical potentials differ as the energies of formation of InAs and InP do, or as nearly as the contact allows", "In₂AsP is an ordered crystal, which stands for the alloy with equal parts"], "caution": "Some of these results are doubtful; see the notes after them.", "electron_barrier_eV": -0.1, "hole_barrier_eV": 0.86, "hse06_band_gap_eV": 0.75, "interface_energy_J_per_m2": 0.71, "interface_energy_with_no_reservoir_J_per_m2": 1.31, "values_are": "means over the cells", "cells_without_a_result": 0, "barrier_standard_error_eV": 0.14, "barrier_standard_error_is": "from the 0.14 eV by which such a contact's cells usually scatter", "chemical_potentials_against_the_elements_eV": {"In": -0.37, "As": -0.39, "P": -0.37, "Nb": -0.96, "Al": -0.32}, "cells": [{"contact_face": "(001)", "contact_strains_percent": [-0.9, -0.9], "area_angstrom2": 72.2, "formula": "Al55As21In36Nb15P21", "electron_barrier_eV": -0.1, "hole_barrier_eV": 0.86, "interface_energy_J_per_m2": 0.71, "k_mesh": [4, 4, 1], "largest_force_eV_per_angstrom": 0.11, "relaxation_settled": true, "thickest_mixed_layer_angstrom": 0.0, "contact_atoms": 70, "contact_atoms_over_3.6_angstrom_from_the_semiconductors": 50, "structure_from_the_learned_potential": {"lattice_angstrom": [[8.495, 0.0, 0.0], [0.0, 8.496, 0.0], [-1.744, 3.576, 44.425]], "species": ["Al", "Al", "Al", "Al", "Al", "Nb", "Nb", "Nb", "Nb", "Nb", "Al", "Al", "Al", "Al", "Al", "Al", "Al", "Al", "Al", "Al", "P", "P", "P", "P", "As", "In", "In", "In", "In", "As", "As", "As", "As", "In", "In", "In", "In", "P", "P", "P", "P", "In", "In", "In", "In", "As", "As", "As", "As", "In", "In", "In", "In", "P", "P", "P", "P", "In", "In", "In", "In", "As", "As", "As", "As", "In", "In", "In", "In", "P", "P", "P", "P", "In", "In", "In", "In", "As", "As", "As", "As", "In", "In", "In", "In", "P", "P", "P", "P", "In", "In", "In", "In", "As", "As", "As", "As", "P", "Al", "Al", "Al", "Al", "Al", "Al", "Al", "Al", "Al", "Al", "Nb", "Nb", "Nb", "Nb", "Nb", "Al", "Al", "Al", "Al", "Al", "Al", "Al", "Al", "Al", "Al", "Al", "Al", "Al", "Al", "Al", "Nb", "Nb", "Nb", "Nb", "Nb", "Al", "Al", "Al", "Al", "Al", "Al", "Al", "Al", "Al", "Al", "Al", "Al", "Al", "Al", "Al"], "cartesian_positions_angstrom": [[6.393, 6.258, -18.0], [1.282, 7.964, -17.987], [3.009, 4.556, -17.983], [4.686, 1.149, -17.98], [8.096, 2.873, -17.97], [3.83, 7.107, -17.869], [0.465, 5.409, -17.86], [7.236, 0.336, -17.847], [2.147, 2.015, -17.843], [5.55, 3.684, -17.844], [4.717, 5.408, -15.822], [8.072, 7.11, -15.821], [2.988, 0.303, -15.813], [5.533, 7.944, -15.809], [0.452, 1.178, -15.801], [2.15, 6.258, -15.795], [7.246, 4.577, -15.799], [1.302, 3.718, -15.793], [3.844, 2.841, -15.786], [6.382, 2.006, -15.726], [1.25, 7.97, -14.321], [3.059, 4.551, -14.308], [6.389, 6.272, -14.3], [4.645, 1.075, -14.239], [8.12, 2.921, -14.088], [4.39, 8.004, -11.985], [8.349, 4.753, -11.91], [4.025, 5.15, -11.89], [0.231, 7.6, -11.872], [6.552, 0.0, -10.596], [6.173, 4.253, -10.567], [2.261, 0.024, -10.477], [2.01, 4.237, -10.459], [6.367, 6.382, -8.97], [6.368, 2.122, -9.005], [2.126, 6.381, -8.912], [2.125, 2.126, -8.936], [8.495, 6.372, -7.501], [8.495, 2.124, -7.501], [4.247, 6.372, -7.501], [4.247, 2.124, -7.501], [0.0, 0.0, -6.048], [8.495, 4.248, -6.048], [4.247, 0.0, -6.048], [4.247, 4.248, -6.048], [6.371, 8.496, -4.501], [6.371, 4.248, -4.501], [2.124, 8.496, -4.501], [2.124, 4.248, -4.501], [6.371, 6.372, -2.952], [6.371, 2.124, -2.952], [2.124, 6.372, -2.952], [2.124, 2.124, -2.952], [8.495, 6.372, -1.5], [8.495, 2.124, -1.5], [4.247, 6.372, -1.5], [4.247, 2.124, -1.5], [0.0, 0.0, -0.047], [8.495, 4.248, -0.047], [4.247, 0.0, -0.047], [4.247, 4.248, -0.047], [6.371, 8.496, 1.5], [6.371, 4.248, 1.5], [2.124, 8.496, 1.5], [2.124, 4.248, 1.5], [6.371, 6.372, 3.048], [6.371, 2.124, 3.048], [2.124, 6.372, 3.048], [2.124, 2.124, 3.048], [8.495, 6.372, 4.501], [8.495, 2.124, 4.501], [4.247, 6.372, 4.501], [4.247, 2.124, 4.501], [0.0, 0.0, 5.954], [8.495, 4.248, 5.954], [4.247, 0.0, 5.954], [4.247, 4.248, 5.954], [6.371, 8.496, 7.501], [6.371, 4.248, 7.501], [2.124, 8.496, 7.501], [2.124, 4.248, 7.501], [6.375, 6.366, 9.047], [6.375, 2.128, 8.999], [2.112, 6.368, 9.096], [2.116, 2.127, 9.043], [4.238, 2.208, 10.456], [0.003, 2.049, 10.485], [4.249, 6.481, 10.558], [-0.011, 6.217, 10.585], [5.086, 0.14, 11.741], [7.97, 8.399, 11.841], [7.65, 4.072, 11.851], [4.762, 4.327, 11.862], [3.014, 4.698, 14.126], [1.181, 8.178, 14.126], [6.353, 6.429, 14.203], [4.645, 1.299, 14.212], [8.066, 3.103, 14.334], [2.102, 6.44, 15.763], [1.271, 3.886, 15.826], [0.398, 1.356, 15.824], [6.362, 2.197, 15.828], [2.936, 0.497, 15.832], [4.661, 5.578, 15.84], [8.042, 7.301, 15.843], [3.806, 3.042, 15.846], [7.209, 4.755, 15.86], [5.502, 8.124, 15.862], [3.779, 7.282, 17.878], [0.431, 5.6, 17.882], [2.102, 2.193, 17.881], [7.205, 0.515, 17.896], [5.506, 3.877, 17.898], [1.243, 8.146, 18.006], [2.964, 4.735, 18.009], [4.647, 1.33, 18.013], [8.056, 3.058, 18.021], [6.352, 6.443, 18.028], [6.349, 2.192, 20.095], [2.948, 0.49, 20.089], [8.051, 7.293, 20.091], [4.649, 5.587, 20.09], [1.258, 3.894, 20.091], [3.802, 3.038, 20.092], [0.403, 1.346, 20.093], [5.497, 8.14, 20.091], [2.102, 6.44, 20.088], [7.203, 4.743, 20.093], [6.351, 6.441, 22.229], [2.952, 4.74, 22.229], [8.049, 3.045, 22.229], [4.651, 1.34, 22.229], [1.255, 8.138, 22.228], [5.499, 3.891, 22.231], [2.101, 2.191, 22.227], [7.199, 0.494, 22.23], [3.801, 7.287, 22.229], [0.404, 5.591, 22.231], [7.195, 4.744, 24.368], [3.797, 3.04, 24.365], [0.402, 1.34, 24.362], [5.503, 8.133, 24.367], [2.103, 6.433, 24.367], [4.65, 5.589, 24.37], [1.248, 3.889, 24.364], [6.349, 2.194, 24.366], [2.951, 0.487, 24.364], [8.05, 7.289, 24.367]]}, "structure_relaxed_in_r2scan": {"lattice_angstrom": [[8.495, 0.0, 0.0], [0.0, 8.496, 0.0], [-1.738, 3.591, 44.457]], "species": ["Al", "Al", "Al", "Al", "Al", "Nb", "Nb", "Nb", "Nb", "Nb", "Al", "Al", "Al", "Al", "Al", "Al", "Al", "Al", "Al", "Al", "P", "P", "P", "P", "As", "In", "In", "In", "In", "As", "As", "As", "As", "In", "In", "In", "In", "P", "P", "P", "P", "In", "In", "In", "In", "As", "As", "As", "As", "In", "In", "In", "In", "P", "P", "P", "P", "In", "In", "In", "In", "As", "As", "As", "As", "In", "In", "In", "In", "P", "P", "P", "P", "In", "In", "In", "In", "As", "As", "As", "As", "In", "In", "In", "In", "P", "P", "P", "P", "In", "In", "In", "In", "As", "As", "As", "As", "P", "Al", "Al", "Al", "Al", "Al", "Al", "Al", "Al", "Al", "Al", "Nb", "Nb", "Nb", "Nb", "Nb", "Al", "Al", "Al", "Al", "Al", "Al", "Al", "Al", "Al", "Al", "Al", "Al", "Al", "Al", "Al", "Nb", "Nb", "Nb", "Nb", "Nb", "Al", "Al", "Al", "Al", "Al", "Al", "Al", "Al", "Al", "Al", "Al", "Al", "Al", "Al", "Al"], "cartesian_positions_angstrom": [[6.394, 6.251, -18.004], [1.284, 7.956, -17.996], [3.005, 4.549, -17.997], [4.69, 1.148, -17.984], [8.093, 2.861, -17.974], [3.831, 7.102, -17.896], [0.46, 5.4, -17.89], [7.236, 0.319, -17.871], [2.146, 2.007, -17.88], [5.546, 3.688, -17.871], [4.71, 5.409, -15.846], [8.077, 7.096, -15.842], [2.995, 0.304, -15.835], [5.535, 7.941, -15.823], [0.455, 1.159, -15.821], [2.148, 6.249, -15.826], [7.243, 4.564, -15.813], [1.293, 3.702, -15.818], [3.841, 2.842, -15.81], [6.386, 2.001, -15.755], [1.268, 7.956, -14.331], [3.038, 4.549, -14.326], [6.389, 6.26, -14.315], [4.647, 1.089, -14.253], [8.121, 2.894, -14.101], [4.356, 8.014, -11.984], [8.386, 4.759, -11.898], [4.052, 5.193, -11.927], [0.206, 7.569, -11.894], [6.54, 0.018, -10.609], [6.18, 4.232, -10.591], [2.221, 0.041, -10.496], [2.057, 4.222, -10.482], [6.368, 6.377, -8.991], [6.369, 2.121, -9.0], [2.127, 6.381, -8.935], [2.125, 2.127, -8.93], [8.495, 6.372, -7.501], [8.495, 2.124, -7.501], [4.247, 6.372, -7.501], [4.247, 2.124, -7.501], [0.0, 0.0, -6.048], [8.495, 4.248, -6.048], [4.247, 0.0, -6.048], [4.247, 4.248, -6.048], [6.371, 8.496, -4.501], [6.371, 4.248, -4.501], [2.124, 8.496, -4.501], [2.124, 4.248, -4.501], [6.371, 6.372, -2.952], [6.371, 2.124, -2.952], [2.124, 6.372, -2.952], [2.124, 2.124, -2.952], [8.495, 6.372, -1.5], [8.495, 2.124, -1.5], [4.247, 6.372, -1.5], [4.247, 2.124, -1.5], [0.0, 0.0, -0.047], [8.495, 4.248, -0.047], [4.247, 0.0, -0.047], [4.247, 4.248, -0.047], [6.371, 8.496, 1.5], [6.371, 4.248, 1.5], [2.124, 8.496, 1.5], [2.124, 4.248, 1.5], [6.371, 6.372, 3.048], [6.371, 2.124, 3.048], [2.124, 6.372, 3.048], [2.124, 2.124, 3.048], [8.495, 6.372, 4.501], [8.495, 2.124, 4.501], [4.247, 6.372, 4.501], [4.247, 2.124, 4.501], [0.0, 0.0, 5.954], [8.495, 4.248, 5.954], [4.247, 0.0, 5.954], [4.247, 4.248, 5.954], [6.371, 8.496, 7.501], [6.371, 4.248, 7.501], [2.124, 8.496, 7.501], [2.124, 4.248, 7.501], [6.378, 6.365, 9.066], [6.376, 2.128, 9.016], [2.113, 6.368, 9.101], [2.119, 2.126, 9.041], [4.228, 2.191, 10.469], [0.016, 2.068, 10.493], [4.241, 6.478, 10.572], [0.0, 6.22, 10.601], [5.118, 0.134, 11.74], [7.961, 8.418, 11.825], [7.632, 4.074, 11.858], [4.787, 4.311, 11.85], [2.991, 4.707, 14.12], [1.211, 8.188, 14.118], [6.357, 6.434, 14.192], [4.653, 1.33, 14.205], [8.066, 3.092, 14.332], [2.105, 6.448, 15.768], [1.263, 3.893, 15.827], [0.41, 1.353, 15.825], [6.363, 2.204, 15.832], [2.949, 0.508, 15.828], [4.657, 5.586, 15.827], [8.049, 7.304, 15.828], [3.797, 3.055, 15.842], [7.203, 4.755, 15.857], [5.512, 8.134, 15.852], [3.79, 7.291, 17.887], [0.422, 5.602, 17.89], [2.104, 2.198, 17.898], [7.206, 0.516, 17.906], [5.504, 3.884, 17.908], [1.249, 8.148, 17.978], [2.964, 4.744, 17.984], [4.65, 1.338, 17.995], [8.058, 3.06, 18.001], [6.354, 6.448, 18.008], [6.353, 2.198, 20.091], [2.954, 0.498, 20.084], [8.055, 7.297, 20.085], [4.653, 5.596, 20.087], [1.258, 3.898, 20.086], [3.805, 3.047, 20.087], [0.408, 1.349, 20.087], [5.502, 8.145, 20.088], [2.106, 6.446, 20.082], [7.205, 4.748, 20.09], [6.353, 6.445, 22.24], [2.955, 4.747, 22.235], [8.051, 3.048, 22.236], [4.654, 1.347, 22.235], [1.258, 8.144, 22.231], [5.503, 3.898, 22.232], [2.106, 2.198, 22.229], [7.204, 0.498, 22.231], [3.804, 7.294, 22.23], [0.408, 5.596, 22.231], [7.201, 4.748, 24.381], [3.804, 3.048, 24.378], [0.406, 1.348, 24.375], [5.505, 8.142, 24.38], [2.106, 6.444, 24.379], [4.653, 5.596, 24.384], [1.256, 3.897, 24.377], [6.354, 2.199, 24.378], [2.954, 0.495, 24.375], [8.054, 7.295, 24.379]]}}], "notes_on_the_results": {"notes": ["in cell 1 the two interfaces together are rich in the semiconductor's anions, as the search could choose among a face's endings and add atoms; a real contact with fewer to draw on could have another barrier", "at electron barriers under 0.10 eV the Fermi level is inside r²SCAN's own conduction band, whose electrons may hold the barrier up", "the search could add or remove atoms at the chemical potentials given, as if from a reservoir, and the interface energy includes what that gained; had the two crystals been their only source, with pure elements left over or the alloy's proportions shifted, the same cells would give 1.31 J/m², or less if those elements reacted in turn", "along (001) this ordered alloy is a stack of pure planes, and the search tried only three of each face's four endings, so which parent compound's layer meets the contact, and a surplus of up to a plane, may come from that limit or from only a slight preference"]}, "run_times": ["structure search with the learned potential PET-MAD, 2 runs (137 to 148 atoms): 589 to 674 s each on 16 vCPUs (AMD EPYC, Intel Xeon).", "r²SCAN relaxation in our DFT code (148 atoms): 204 s on 16 vCPUs (AMD EPYC).", "r²SCAN single point in our DFT code (148 atoms): 626 s on 16 vCPUs (AMD EPYC)."]}